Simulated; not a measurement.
{"formula": "C18H12O4S4", "space_group": "P-1", "property": "orbital make-up of the electronic states", "method": {"name": "r²SCAN+rVV10, with Löwdin's projections of the states", "program": "our DFT code", "known_error": "In our tests on 61 crystals, our DFT code and VASP agreed within 0.05 eV on a centre and 1 point on a share nine times in ten, but another choice of orbitals often changes a share by 10 to 60% of itself, and typically moves a centre by 0.1 eV, or by 0.3 for an early metal's d and 0.7 for a metal's p."}, "notes": ["Our DFT code projects the states on free atoms' orbitals, made orthogonal by Löwdin's method, and our own script averages over energy, so counts and shares are approximate.", "A shell's centre is the mean energy of the middle 80% of its filled states, over all its element's atoms, and its marks are the means around their 10% and 90% points. Its count includes its share of the bonds, so a formally empty shell has one too.", "What a shell has below the lowest energy that is counted, as in the 2s bands of N, O and F, is left out, so its count can be short.", "Energies are from the valence-band top, and states are counted down to −12 eV. A shell may have gaps between its marks, so its centre is a mean and needn't be a level. Weight in a distant band can pull a mark far out, and the centre too.", "The shares of the highest filled and the lowest empty state are means over any states that are degenerate with them. Those within 0.3 eV can differ, since a flatter band nearby can outweigh that state.", "The rest of the states lies in shells that aren't named, such as most elements' outer s, or in no orbital, as between the atoms.", "The remaining notes are on the crystal's structure and ground state.", "In a crystal of molecules, the gap in r²SCAN+rVV10 was typically 35 to 45% narrower than by G₀W₀ in our tests."], "structure": {"cell": {"a": 6.011, "b": 7.167, "c": 10.458, "alpha": 73.2, "beta": 86.38, "gamma": 69.71}, "sites": [["C", "2i", 0.0399, 0.395, 0.1778], ["C", "2i", 0.0604, 0.1825, 0.2089], ["C", "2i", 0.0947, 0.8907, 0.852], ["C", "2i", 0.2128, 0.4248, 0.2395], ["C", "2i", 0.2533, 0.0522, 0.2957], ["C", "2i", 0.3387, 0.8314, 0.3635], ["C", "2i", 0.3976, 0.4935, 0.5339], ["C", "2i", 0.4186, 0.7835, 1.0033], ["C", "2i", 0.4297, 0.3006, 0.6296], ["H", "2i", 0.0949, 0.4796, 0.8898], ["H", "2i", 0.2359, 0.5702, 0.2327], ["H", "2i", 0.2929, 0.2561, 0.6898], ["H", "2i", 0.3193, 0.8814, 0.0648], ["H", "2i", 0.4637, 0.3638, 0.935], ["H", "2i", 0.482, 0.1364, 0.0689], ["O", "2i", 0.0776, 0.0709, 0.8338], ["O", "2i", 0.2595, 0.7305, 0.9353], ["S", "2i", 0.161, 0.7201, 0.4763], ["S", "2i", 0.4019, 0.1951, 0.3363]], "relaxed_in": "r²SCAN+rVV10", "starting_structure": "a measured one from the Crystallography Open Database"}, "values": {"filled_shells": {"C 2p": {"electrons_per_atom": 2.7, "centre_eV": -5.34, "lower_mark_eV": -9.4, "upper_mark_eV": -1.3}, "H 1s": {"electrons_per_atom": 0.7, "centre_eV": -6.22, "lower_mark_eV": -9.9, "upper_mark_eV": -3.4}, "O 2p": {"electrons_per_atom": 4.4, "centre_eV": -4.38, "lower_mark_eV": -8.1, "upper_mark_eV": -1.7}, "S 3p": {"electrons_per_atom": 3.7, "centre_eV": -3.8, "lower_mark_eV": -7.7, "upper_mark_eV": -1.1}}, "shares_within_0.3_eV_of_the_valence_band_top_percent": {"C 2p": 88, "S 3p": 6, "O 2p": 3, "the rest": 2}, "shares_within_0.3_eV_of_the_conduction_band_bottom_percent": {"C 2p": 64, "S 3p": 21, "O 2p": 9, "H 1s": 1, "the rest": 4}, "shares_of_the_highest_filled_state_percent": {"C 2p": 87, "S 3p": 8, "O 2p": 2, "the rest": 2}, "shares_of_the_lowest_empty_state_percent": {"C 2p": 64, "S 3p": 21, "O 2p": 10, "H 1s": 1, "the rest": 5}}, "ground_state": {"method": "r²SCAN+rVV10", "program": "our DFT code", "energy_above_hull_meV_per_atom": 232, "magnetic_order": "none"}, "run_times": {"this_property": ["Our DFT code, r²SCAN+rVV10 single point with density of states (38 atoms, 60 k-points, 540-point k-mesh for the density of states): 51 s on 16 vCPUs (AMD EPYC)."]}}